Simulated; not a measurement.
{"formula": "Ca2Mg3Ga4", "space_group": "Cmce", "property": "optical response and colour of a metal", "method": {"name": "r²SCAN", "program": "dft", "known_error": "In our tests on 21 metals, its reflectance near 633 nm missed the measured one by 4 percentage points in the median, but by 19 to 28 in copper, TiN and AuAl₂, and in an earlier test by 38 in VN."}, "notes": ["The spectrum is that of independent particles, without local fields or spin–orbit coupling. The free electrons' damping isn't calculated, but taken as 0.1 eV. The transitions between bands are smeared by 0.1 eV, and their lifetimes, which would smooth peaks and dips, are left out.", "A reflectance is a flat surface's at normal incidence, and the colour is that of its mirror reflection in daylight. They and ε are means over polarisations. The film is free-standing and has that mean ε, and the sunlight is AM1.5G. The sphere is far smaller than the wavelength, and a value for a range is a mean over photon energy.", "The lowest plasmon is taken as the first energy at which ε₁ rises through zero with an ε₂ under 2, or under 5 if that zero is sharp. The strongest peak of energy loss can lie far higher. Over 8 eV ε₁ often grazes zero, so the plasmon can be many eV wide, and another zero could have counted. Its energy hasn't been tested against measurement."], "structure": {"cell": {"a": 6.088, "b": 17.202, "c": 7.539}, "sites": [["Ca", "8f", 0, 0.0949, 0.3964], ["Mg", "4a", 0, 0, 0], ["Mg", "8e", 0.25, 0.2609, 0.25], ["Ga", "8e", 0.25, 0.4257, 0.25], ["Ga", "8f", 0, 0.1607, 0.0052]], "relaxed_in": "r²SCAN", "starting_structure": "a calculated one from the Alexandria database"}, "values": {"unscreened_plasma_energy_of_free_electrons_eV": 3.63, "least_unscreened_plasma_energy_over_polarisations_eV": 2.65, "polarisation_of_plasmon_and_onset": "along a", "lowest_plasmon_eV": 12.37, "interband_onset_eV": null, "reflectance_percent": {"450 nm": 65, "550 nm": 66, "633 nm": 68, "650 nm": 69}, "permittivity_at_633_nm": {"ε1": -13, "ε2": 23}, "interband_ε2": {"0.5 eV": 83, "0.75 eV": 62, "1 eV": 55, "1.25 eV": 41, "1.5 eV": 34, "2 eV": 22, "3 eV": 11, "5 eV": 3.9}, "plasmonic_quality_−ε1/ε2_at_633_nm": 0.56, "colour_CIELAB": {"L*": 85, "a*": 1, "b*": 1, "C*": 2}, "sunlight_absorbed_by_an_opaque_piece_percent": 31, "daylight_through_a_10_nm_film_percent": 21, "width_of_hyperbolic_range_eV": 0.0, "absorption_of_a_small_sphere_in_water_um2_per_um3": {"400 to 700 nm": 15, "700 to 1350 nm": 3.5}, "mean_interband_ε2_from_800_to_2500_nm": 52}, "ground_state": {"method": "r²SCAN", "program": "dft", "energy_above_hull_meV_per_atom": 83, "magnetic_order": "none"}, "notes_on_the_results": {"notes": ["The free electrons' plasma energy is 3.63 eV (4.7 along a, 2.6 along b and 3.2 along c). The plasmon is given for light polarised along a, where the crystal conducts best. With the transitions between bands, the lowest plasmon lies at 12.37 eV, where that polarisation's ε₁ rises through zero and ε₂, with the free electrons' part, is 0.14.", "For light polarised along a, the ε₂ of the transitions between bands is already over 1 at 0.3 eV, the lowest energy that is looked at, so no onset is given. A clear window, in which it stays under 1 just above the plasmon, is looked for only where the plasmon lies under 5 eV.", "At 633 nm, depending on the polarisation, it reflects 70% along a, 65% along b and 70% along c, a contrast of 5 points.", "The absorption of a small sphere of it in water has no strong, clear peak between 0.5 and 5 eV, but rises to 132 μm² per μm³ by 5 eV. The sphere's plasmon needs ε₁ near −3.5 and a small ε₂.", "From 0.31 eV to 1.02 eV, ε₁ is negative for one polarisation and positive for another. But to count as hyperbolic it has to be larger in size than ε₂ in both, and no such range is 0.05 eV wide. Within that stretch it comes nearest at 0.60 eV, where ε is −68 + 83i along a, 30 + 63i along b and −15 + 76i along c."]}, "run_times": {"this_property": ["r²SCAN single point with independent-particle optics (18 atoms, 160 k-points, 80-point k-mesh for the optics, 236 bands, k·p interpolation between the k-points): 56 s on 16 vCPUs (Intel Xeon)."]}}